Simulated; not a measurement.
{"formula": "Li4Ni5Co3O16", "space_group": "Cm", "property": "magnetic ground state among collinear orders", "method": {"name": "r²SCAN+U (U = 2.4 eV on Ni and 2.3 eV on Co)", "program": "dft", "known_error": "On oxides and halides with a U in our tests, it told rightly whether a magnet has a net moment or is an antiferromagnet in 158 of 184, missed measured ordered moments by 0.3 μB on average, and gave an order to 10 of 11 that really have none. Its competing phases and elements may have used any of our builds. Put on one zero, their energies agreed within 0.13 meV per atom in nine of ten, but about one magnetic run in fifty ended in another state."}, "notes": ["The moments are spins alone, and a site's is that within a sphere whose radius is about 0.4 of its atom's shortest bond.", "A label such as Ni1 counts that element's sites, in the structure's order.", "In our tests on oxides, the gap in r²SCAN with a U missed measured ones by 0.5 eV on average, and was about as often too wide as too narrow."], "caution": "Some of these results are doubtful; see the notes after them.", "structure": {"cell": {"a": 9.681, "b": 5.592, "c": 9.359, "beta": 90.15}, "sites": [["Li", "2a", 0, 0, 0], ["Li", "2a", 0.0014, 0, 0.4997], ["Li", "2a", 0.3343, 0, 0.8953], ["Li", "2a", 0.668, 0, 0.3951], ["Ni", "2a", 0.334, 0, 0.4913], ["Ni", "2a", 0.6672, 0, 0.9922], ["Ni", "2a", 0.8312, 0, 0.7172], ["Ni", "4b", 0.4155, 0.2469, 0.2171], ["Co", "2a", 0.168, 0, 0.2159], ["Co", "4b", 0.0837, 0.2526, 0.7163], ["O", "2a", 0.1592, 0, 0.6115], ["O", "2a", 0.3357, 0, 0.1135], ["O", "2a", 0.4831, 0, 0.3335], ["O", "2a", 0.5167, 0, 0.8285], ["O", "2a", 0.6689, 0, 0.6117], ["O", "2a", 0.8417, 0, 0.1072], ["O", "2a", 0.9973, 0, 0.3128], ["O", "2a", 0.9974, 0, 0.8142], ["O", "4b", 0.0803, 0.2367, 0.1094], ["O", "4b", 0.2405, 0.275, 0.8314], ["O", "4b", 0.2574, 0.224, 0.3299], ["O", "4b", 0.4225, 0.2623, 0.609]], "relaxed_in": "r²SCAN+U (U = 2.4 eV on Ni and 2.3 eV on Co)", "starting_structure": "a calculated one from the Materials Project"}, "values": {"magnetic_order": "ferrimagnetic", "kind_of_order_is_decided_in_this_method": false, "net_moment_μB_per_formula_unit": 1.0, "magnetisation_T": 0.046, "site_moments_μB": {"Ni1": 1.63, "Ni2": 1.61, "Ni3": 0.12, "Ni4": 0.12, "Co1": -0.81, "Co2": -0.81, "O1": -0.07, "O3": 0.03, "O5": 0.08, "O6": -0.03, "O8": 0.05, "O9": -0.05, "O11": 0.03, "O12": -0.06}, "list_of_orders": [{"order": "spins opposed in none of the Co2–Co2 pairs at 2.77 Å, all of the Co1–Ni1 pairs at 3.03 Å, none of the Co1–Ni2 pairs at 3.49 Å, all of the Co2–Ni1 pairs at 3.50 Å and none at 3.52 Å", "energy_meV_per_magnetic_atom": -13.9}, {"order": "spins opposed in none of the Co2–Co2 pairs at 2.77 Å, all of the Co1–Ni1 pairs at 3.03 Å, none of the Co1–Ni2 pairs at 3.49 Å, none of the Co2–Ni1 pairs at 3.50 Å and none at 3.52 Å", "energy_meV_per_magnetic_atom": -13.5}, {"order": "spins opposed in none of the Co2–Co2 pairs at 2.77 Å, all of the Co1–Ni1 pairs at 3.03 Å, all of the Co1–Ni2 pairs at 3.49 Å, none of the Co2–Ni1 pairs at 3.50 Å and none at 3.52 Å", "energy_meV_per_magnetic_atom": -13.5}, {"order": "the ground state's order (spins opposed in none of the Co2–Co2 pairs at 2.77 Å, all of the Co1–Ni1 pairs at 3.03 Å, all of the Co1–Ni2 pairs at 3.49 Å, all of the Co2–Ni1 pairs at 3.50 Å and all at 3.52 Å)", "energy_meV_per_magnetic_atom": -13.3}, {"order": "spins opposed in all of the Co2–Co2 pairs at 2.77 Å, all of the Co1–Ni1 pairs at 3.03 Å, all of the Co1–Ni2 pairs at 3.49 Å, half of the Co2–Ni1 pairs at 3.50 Å and half at 3.52 Å", "energy_meV_per_magnetic_atom": -8.0}, {"order": "parallel spins", "energy_meV_per_magnetic_atom": 0}]}, "ground_state": {"method": "r²SCAN+U", "program": "dft", "energy_above_hull_meV_per_atom": 67}, "notes_on_the_results": {"notes": ["By their coarse meshes of k-points, the list's energies can be several meV off.", "The magnetic order is undecided, since the lowest states are too close to rank with confidence. One of them has opposed spins and no net moment, and the values are for another. Spins are parallel out to 2.83 Å, and opposed in all of the Co1–Ni1 pairs at 3.03 Å and in all of the Co2–Ni2 pairs at 3.04 Å.", "This is the lowest state found from 45 collinear starts. The list's distances and energies, per magnetic atom, are from rougher runs with fewer k-points, on the structure relaxed from parallel spins. With the two compared states relaxed and with the full k-points, this state lies 15.3 meV per magnetic atom below parallel spins. The order that is lowest in the list has no final run to set against this one, so the pattern of the opposed spins is in doubt. The list leaves out further states, from −13.2 up. The atoms that count as magnetic here are 2/5 of the Ni and all of the Co.", "The electrons with a U may settle in several states, and this is the lowest that a search found in this cell. A run that starts from free atoms' orbitals, with high parallel spins, ends instead in a metal with moments of 2.4 μB. That lies 110 meV per atom above the lowest state that a search of the orbitals finds, with both on a starting guess that a learned potential had relaxed and DFT hadn't."]}}